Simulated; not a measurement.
{"formula": "Y4Rh2Zn", "space_group": "P4/mmm", "property": "plasma frequency and Fermi velocity", "method": {"name": "r²SCAN", "program": "The DFT code and BoltzTraP2 26.3.1", "known_error": "In our tests on 28 metals, its plasma frequencies missed the measured ones by 13% in the median and were mostly too high, most of all in the magnets Fe and FeSn, at 1.7 and 2.6 times the measured."}, "notes": ["BoltzTraP2 interpolated the bands from 135 irreducible k-points. The sums over the Fermi surface are at 300 K, without spin–orbit coupling. The plasma frequency is Drude's, unscreened. All electrons are taken to have one mean free path λ, which isn't calculated. Correlations that make electrons heavier are left out."], "structure": {"cell": {"a": 4.855, "c": 6.92}, "sites": [["Y", "4i", 0, 0.5, 0.2473], ["Rh", "1a", 0, 0, 0], ["Rh", "1d", 0.5, 0.5, 0.5], ["Zn", "1b", 0, 0, 0.5]], "relaxed_in": "r²SCAN", "starting_structure": "a calculated one from the Alexandria database"}, "values": {"plasma_frequency_eV": 3.99, "rms_fermi_velocity_1e5_m_per_s": 4.13, "resistivity_times_mean_free_path_1e-16_ohm_m2": 14.0, "lowest_plasma_frequency_eV": 3.75, "highest_plasma_frequency_eV": 4.43, "resistivity_times_mean_free_path_along_best_axis_1e-16_ohm_m2": 12.2, "resistivity_times_mean_free_path_along_worst_axis_1e-16_ohm_m2": 15.1}, "ground_state": {"method": "r²SCAN", "program": "dft", "energy_above_hull_meV_per_atom": 83, "magnetic_order": "none"}, "notes_on_the_results": {"notes": ["The plasma frequency is 3.75 eV in the ab plane and 4.43 along c, with a root mean square of 3.99. On their own k-mesh, these sums have 0.83 states per eV and atom at the Fermi level.", "The resistivity times λ is 15.1 × 10⁻¹⁶ Ω m² in the ab plane and 12.2 along c, with a harmonic mean of 14.0."]}, "run_times": {"this_property": ["r²SCAN single point with band energies, 2 runs (7 atoms, 256 k-points): 13 s (bands at 135 k-points) and 14 s (bands at 60 k-points) on 4 vCPUs.", "r²SCAN single point with band energies (7 atoms, 256 k-points, bands at 320 k-points): 11 s on 16 vCPUs (AMD EPYC).", "BoltzTraP2, band interpolation and Boltzmann transport, 2 runs (7 atoms, 4 bands): 3 s (135 irreducible k-points) and 4 s (60 irreducible k-points) on 4 vCPUs (AMD EPYC).", "Together these used 5.2 vCPU-minutes."]}}